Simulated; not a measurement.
{"material": "amorphous B₀.₇Hf₀.₃O₁.₆₅ on GaN", "family": "amorphous insulators on GaN and silicon carbide", "design": {"channel": "GaN", "host": "B", "guest": "Hf", "share": 0.3, "nitrogen": 0}, "what": "one periodic stack of amorphous B₀.₇Hf₀.₃O₁.₆₅ and GaN(0001), with two interfaces", "formula": "Ga120Hf14B32H18N120O85", "method": "Quenched from the melt with the learned potential PET-MAD, and partly relaxed in r²SCAN with the channel's inner planes held. The barriers use this stack's line-up, HSE06 edges for the channel, and dielectric-dependent PBE0 edges for the vibrating glass. The channel is two mirrored halves, whose backs are capped with hydrogen and face each other across a gap.", "check_against_measurements": {"summary": "Barriers for holes were compared with 18 photoemission values from three groups, mostly of simple oxides on GaN. A change of insulator within one group's values was 0.63 eV off, against 1.03 eV for predicting no change, but among the metal oxides alone it was hardly better than predicting no change. Barriers for electrons failed the same check (1.6 eV off, no better than no change), and oxynitrides, the interface's own dipole and the other properties are unchecked.", "properties": {"barrier for holes": {"bar": "missed, with an error in a change of 0.63 eV, where 0.5 was allowed and predicting no change gives 1.03", "least_change_taken_as_resolved": "0.65 eV"}}, "failed": {"barrier for electrons": "an error in a change of 1.63 eV, against a bar of 0.50 and 1.60 for predicting no change"}}, "caveats": ["The hybrid's gaps of these glasses can miss those of real films by about 2 eV either way. Silica's is 9.9 eV against a measured 8.9 (Afanas'ev and Stesmans, 2000), and MgO's barriers on GaN are 2.3 eV for holes and 0.1 for electrons, against a measured 1.2 and 2.8 (Supardan and colleagues, 2019)."], "caution": "Some of these results are doubtful; see the notes after them.", "quench_ps": 13.8, "barriers_ev": {"electrons": 3.596, "holes": 1.64}, "r2scan_gap_at_one_k_point_ev": 1.578, "largest_force_left_ev_angstrom": 0.124, "structure_from_learned_potential": {"lattice_angstrom": [[9.567, 5.524, 0.0], [-9.567, 5.524, 0.0], [0.0, 0.0, 47.256]], "sites_fractional": [["Ga", 0.0034, 0.5016, 0.5938], ["Ga", 0.166, 0.8315, 0.5931], ["Ga", 0.9995, 0.9978, 0.5941], ["Ga", 0.1742, 0.3287, 0.5977], ["Ga", 0.3341, 0.6653, 0.5922], ["Ga", 0.3332, 0.1665, 0.5914], ["Ga", 0.5055, 0.4991, 0.5931], ["Ga", 0.6641, 0.8381, 0.5931], ["Ga", 0.5024, 0.9992, 0.5929], ["Ga", 0.6657, 0.3312, 0.5915], ["Ga", 0.8329, 0.6659, 0.5928], ["Ga", 0.8442, 0.1675, 0.5943], ["N", 0.1666, 0.6667, 0.5787], ["N", 0.3345, 0.9986, 0.581], ["N", 0.1653, 0.164, 0.58], ["N", 0.3362, 0.4973, 0.5815], ["N", 0.4965, 0.8327, 0.5788], ["N", 0.4996, 0.3308, 0.5783], ["N", 0.6681, 0.6716, 0.5805], ["N", 0.8351, 0.9983, 0.5796], ["N", 0.6735, 0.1661, 0.5808], ["N", 0.8346, 0.4974, 0.5801], ["N", 0.0011, 0.8312, 0.5797], ["N", 0.0105, 0.3375, 0.5819], ["Ga", 0.1664, 0.6666, 0.5383], ["Ga", 0.3333, 0.9993, 0.5388], ["Ga", 0.1656, 0.1667, 0.5389], ["Ga", 0.333, 0.4987, 0.5395], ["Ga", 0.4994, 0.833, 0.5381], ["Ga", 0.4999, 0.3334, 0.5378], ["Ga", 0.6669, 0.6678, 0.5389], ["Ga", 0.8339, 0.9997, 0.5388], ["Ga", 0.6684, 0.1665, 0.5389], ["Ga", 0.8343, 0.5, 0.5387], ["Ga", 0.0003, 0.8334, 0.5387], ["Ga", 0.0024, 0.3343, 0.5398], ["N", 0.0, 0.5, 0.5252], ["N", 0.1667, 0.8333, 0.5252], ["N", 0.0, 0.0, 0.5252], ["N", 0.1667, 0.3333, 0.5252], ["N", 0.3333, 0.6667, 0.5252], ["N", 0.3333, 0.1667, 0.5252], ["N", 0.5, 0.5, 0.5252], ["N", 0.6667, 0.8333, 0.5252], ["N", 0.5, 0.0, 0.5252], ["N", 0.6667, 0.3333, 0.5252], ["N", 0.8333, 0.6667, 0.5252], ["N", 0.8333, 0.1667, 0.5252], ["Ga", 0.0, 0.5, 0.4838], ["Ga", 0.1667, 0.8333, 0.4838], ["Ga", 0.0, 0.0, 0.4838], ["Ga", 0.1667, 0.3333, 0.4838], ["Ga", 0.3333, 0.6667, 0.4838], ["Ga", 0.3333, 0.1667, 0.4838], ["Ga", 0.5, 0.5, 0.4838], ["Ga", 0.6667, 0.8333, 0.4838], ["Ga", 0.5, 0.0, 0.4838], ["Ga", 0.6667, 0.3333, 0.4838], ["Ga", 0.8333, 0.6667, 0.4838], ["Ga", 0.8333, 0.1667, 0.4838], ["N", 0.1667, 0.6667, 0.4703], ["N", 0.3333, 1.0, 0.4703], ["N", 0.1667, 0.1667, 0.4703], ["N", 0.3333, 0.5, 0.4703], ["N", 0.5, 0.8333, 0.4703], ["N", 0.5, 0.3333, 0.4703], ["N", 0.6667, 0.6667, 0.4703], ["N", 0.8333, 1.0, 0.4703], ["N", 0.6667, 0.1667, 0.4703], ["N", 0.8333, 0.5, 0.4703], ["N", 0.0, 0.8333, 0.4703], ["N", 1.0, 0.3333, 0.4703], ["Ga", 0.1667, 0.6667, 0.4289], ["Ga", 0.3333, 1.0, 0.4289], ["Ga", 0.1667, 0.1667, 0.4289], ["Ga", 0.3333, 0.5, 0.4289], ["Ga", 0.5, 0.8333, 0.4289], ["Ga", 0.5, 0.3333, 0.4289], ["Ga", 0.6667, 0.6667, 0.4289], ["Ga", 0.8333, 1.0, 0.4289], ["Ga", 0.6667, 0.1667, 0.4289], ["Ga", 0.8333, 0.5, 0.4289], ["Ga", 0.0, 0.8333, 0.4289], ["Ga", 1.0, 0.3333, 0.4289], ["N", 0.0, 0.5, 0.4153], ["N", 0.1667, 0.8333, 0.4153], ["N", 0.0, 0.0, 0.4153], ["N", 0.1667, 0.3333, 0.4153], ["N", 0.3333, 0.6667, 0.4153], ["N", 0.3333, 0.1667, 0.4153], ["N", 0.5, 0.5, 0.4153], ["N", 0.6667, 0.8333, 0.4153], ["N", 0.5, 0.0, 0.4153], ["N", 0.6667, 0.3333, 0.4153], ["N", 0.8333, 0.6667, 0.4153], ["N", 0.8333, 0.1667, 0.4153], ["Ga", 0.0, 0.5, 0.3739], ["Ga", 0.1667, 0.8333, 0.3739], ["Ga", 0.0, 0.0, 0.3739], ["Ga", 0.1667, 0.3333, 0.3739], ["Ga", 0.3333, 0.6667, 0.3739], ["Ga", 0.3333, 0.1667, 0.3739], ["Ga", 0.5, 0.5, 0.3739], ["Ga", 0.6667, 0.8333, 0.3739], ["Ga", 0.5, 0.0, 0.3739], ["Ga", 0.6667, 0.3333, 0.3739], ["Ga", 0.8333, 0.6667, 0.3739], ["Ga", 0.8333, 0.1667, 0.3739], ["N", 0.1667, 0.6667, 0.3604], ["N", 0.3333, 1.0, 0.3604], ["N", 0.1667, 0.1667, 0.3604], ["N", 0.3333, 0.5, 0.3604], ["N", 0.5, 0.8333, 0.3604], ["N", 0.5, 0.3333, 0.3604], ["N", 0.6667, 0.6667, 0.3604], ["N", 0.8333, 1.0, 0.3604], ["N", 0.6667, 0.1667, 0.3604], ["N", 0.8333, 0.5, 0.3604], ["N", 0.0, 0.8333, 0.3604], ["N", 1.0, 0.3333, 0.3604], ["H", 0.3333, 1.0, 0.3388], ["H", 0.1667, 0.1667, 0.3388], ["H", 0.3333, 0.5, 0.3388], ["H", 0.5, 0.8333, 0.3388], ["H", 0.6667, 0.6667, 0.3388], ["H", 0.6667, 0.1667, 0.3388], ["H", 0.8333, 0.5, 0.3388], ["H", 0.0, 0.8333, 0.3388], ["H", 1.0, 0.3333, 0.3388], ["Ga", 0.9993, 0.4988, 0.0012], ["Ga", 0.1619, 0.8324, 0.9998], ["Ga", 0.992, 0.9936, 0.9998], ["Ga", 0.165, 0.3327, 0.9993], ["Ga", 0.3254, 0.6641, 0.9986], ["Ga", 0.3326, 0.1636, 0.9971], ["Ga", 0.4885, 0.4917, 0.0001], ["Ga", 0.654, 0.8248, 0.0006], ["Ga", 0.4962, 0.9978, 0.9996], ["Ga", 0.6618, 0.3413, 0.0004], ["Ga", 0.8295, 0.6665, 0.0017], ["Ga", 0.827, 0.1647, 0.0058], ["N", 0.162, 0.6658, 0.0137], ["N", 0.3304, 0.9983, 0.0131], ["N", 0.1622, 0.1613, 0.0117], ["N", 0.3264, 0.5011, 0.014], ["N", 0.4915, 0.8299, 0.0143], ["N", 0.4911, 0.3272, 0.0145], ["N", 0.658, 0.6596, 0.014], ["N", 0.8239, 0.9957, 0.0137], ["N", 0.6627, 0.1713, 0.0127], ["N", 0.8338, 0.5004, 0.014], ["N", 0.9958, 0.832, 0.0144], ["N", 0.9964, 0.3294, 0.0136], ["Ga", 0.1673, 0.6674, 0.0548], ["Ga", 0.3329, 0.0004, 0.0543], ["Ga", 0.1672, 0.166, 0.0538], ["Ga", 0.3331, 0.5011, 0.0548], ["Ga", 0.4982, 0.8323, 0.0549], ["Ga", 0.498, 0.3322, 0.055], ["Ga", 0.665, 0.665, 0.055], ["Ga", 0.8323, 0.998, 0.0555], ["Ga", 0.6644, 0.1673, 0.0552], ["Ga", 0.8336, 0.5001, 0.0551], ["Ga", 0.0001, 0.8331, 0.0552], ["Ga", 0.0014, 0.3341, 0.0555], ["N", 0.0, 0.5, 0.0685], ["N", 0.1667, 0.8333, 0.0685], ["N", 0.0, 0.0, 0.0685], ["N", 0.1667, 0.3333, 0.0685], ["N", 0.3333, 0.6667, 0.0685], ["N", 0.3333, 0.1667, 0.0685], ["N", 0.5, 0.5, 0.0685], ["N", 0.6667, 0.8333, 0.0685], ["N", 0.5, 0.0, 0.0685], ["N", 0.6667, 0.3333, 0.0685], ["N", 0.8333, 0.6667, 0.0685], ["N", 0.8333, 0.1667, 0.0685], ["Ga", 0.0, 0.5, 0.1099], ["Ga", 0.1667, 0.8333, 0.1099], ["Ga", 0.0, 0.0, 0.1099], ["Ga", 0.1667, 0.3333, 0.1099], ["Ga", 0.3333, 0.6667, 0.1099], ["Ga", 0.3333, 0.1667, 0.1099], ["Ga", 0.5, 0.5, 0.1099], ["Ga", 0.6667, 0.8333, 0.1099], ["Ga", 0.5, 0.0, 0.1099], ["Ga", 0.6667, 0.3333, 0.1099], ["Ga", 0.8333, 0.6667, 0.1099], ["Ga", 0.8333, 0.1667, 0.1099], ["N", 0.1667, 0.6667, 0.1235], ["N", 0.3333, 1.0, 0.1235], ["N", 0.1667, 0.1667, 0.1235], ["N", 0.3333, 0.5, 0.1235], ["N", 0.5, 0.8333, 0.1235], ["N", 0.5, 0.3333, 0.1235], ["N", 0.6667, 0.6667, 0.1235], ["N", 0.8333, 1.0, 0.1235], ["N", 0.6667, 0.1667, 0.1235], ["N", 0.8333, 0.5, 0.1235], ["N", 0.0, 0.8333, 0.1235], ["N", 1.0, 0.3333, 0.1235], ["Ga", 0.1667, 0.6667, 0.1649], ["Ga", 0.3333, 1.0, 0.1649], ["Ga", 0.1667, 0.1667, 0.1649], ["Ga", 0.3333, 0.5, 0.1649], ["Ga", 0.5, 0.8333, 0.1649], ["Ga", 0.5, 0.3333, 0.1649], ["Ga", 0.6667, 0.6667, 0.1649], ["Ga", 0.8333, 1.0, 0.1649], ["Ga", 0.6667, 0.1667, 0.1649], ["Ga", 0.8333, 0.5, 0.1649], ["Ga", 0.0, 0.8333, 0.1649], ["Ga", 1.0, 0.3333, 0.1649], ["N", 0.0, 0.5, 0.1784], ["N", 0.1667, 0.8333, 0.1784], ["N", 0.0, 0.0, 0.1784], ["N", 0.1667, 0.3333, 0.1784], ["N", 0.3333, 0.6667, 0.1784], ["N", 0.3333, 0.1667, 0.1784], ["N", 0.5, 0.5, 0.1784], ["N", 0.6667, 0.8333, 0.1784], ["N", 0.5, 0.0, 0.1784], ["N", 0.6667, 0.3333, 0.1784], ["N", 0.8333, 0.6667, 0.1784], ["N", 0.8333, 0.1667, 0.1784], ["Ga", 0.0, 0.5, 0.2198], ["Ga", 0.1667, 0.8333, 0.2198], ["Ga", 0.0, 0.0, 0.2198], ["Ga", 0.1667, 0.3333, 0.2198], ["Ga", 0.3333, 0.6667, 0.2198], ["Ga", 0.3333, 0.1667, 0.2198], ["Ga", 0.5, 0.5, 0.2198], ["Ga", 0.6667, 0.8333, 0.2198], ["Ga", 0.5, 0.0, 0.2198], ["Ga", 0.6667, 0.3333, 0.2198], ["Ga", 0.8333, 0.6667, 0.2198], ["Ga", 0.8333, 0.1667, 0.2198], ["N", 0.1667, 0.6667, 0.2334], ["N", 0.3333, 1.0, 0.2334], ["N", 0.1667, 0.1667, 0.2334], ["N", 0.3333, 0.5, 0.2334], ["N", 0.5, 0.8333, 0.2334], ["N", 0.5, 0.3333, 0.2334], ["N", 0.6667, 0.6667, 0.2334], ["N", 0.8333, 1.0, 0.2334], ["N", 0.6667, 0.1667, 0.2334], ["N", 0.8333, 0.5, 0.2334], ["N", 0.0, 0.8333, 0.2334], ["N", 1.0, 0.3333, 0.2334], ["H", 0.3333, 1.0, 0.255], ["H", 0.1667, 0.1667, 0.255], ["H", 0.3333, 0.5, 0.255], ["H", 0.5, 0.8333, 0.255], ["H", 0.6667, 0.6667, 0.255], ["H", 0.6667, 0.1667, 0.255], ["H", 0.8333, 0.5, 0.255], ["H", 0.0, 0.8333, 0.255], ["H", 1.0, 0.3333, 0.255], ["O", 0.357, 0.151, 0.9583], ["O", 0.987, 0.8572, 0.6744], ["O", 0.1694, 0.3386, 0.9611], ["O", 0.3356, 0.2448, 0.6748], ["O", 0.5621, 0.8762, 0.8055], ["O", 0.6406, 0.8841, 0.6292], ["B", 0.8117, 0.7502, 0.7241], ["O", 0.7522, 0.6081, 0.7276], ["O", 0.8717, 0.434, 0.7301], ["O", 0.5156, 0.3521, 0.8855], ["B", 0.6999, 0.2022, 0.9243], ["O", 0.5942, 0.7936, 0.9098], ["O", 0.8828, 0.5289, 0.6865], ["O", 0.6164, 0.2115, 0.6958], ["O", 0.6061, 0.2408, 0.9225], ["O", 0.1505, 0.8337, 0.9612], ["O", 0.0449, 0.549, 0.6335], ["Hf", 0.7366, 0.7599, 0.9339], ["O", 0.6534, 0.4087, 0.9653], ["B", 0.374, 0.5239, 0.7191], ["O", 0.0595, 0.5331, 0.9013], ["O", 0.9217, 0.9444, 0.9636], ["O", 0.7236, 0.0671, 0.6623], ["O", 0.6434, 0.0771, 0.7773], ["B", 0.2927, 0.3751, 0.9484], ["O", 0.8414, 0.3099, 0.7727], ["O", 0.6377, 0.2306, 0.744], ["B", 0.0128, 0.0231, 0.858], ["O", 0.3422, 0.7838, 0.7037], ["B", 0.9692, 0.0082, 0.9374], ["O", 0.3434, 0.1718, 0.6314], ["B", 0.1324, 0.1699, 0.8144], ["O", 0.4669, 0.3318, 0.7175], ["O", 0.7924, 0.0769, 0.8138], ["B", 0.4502, 0.2085, 0.879], ["Hf", 0.6744, 0.4231, 0.7112], ["O", 0.7344, 0.7996, 0.7112], ["O", 0.3243, 0.5578, 0.7425], ["O", 0.7623, 0.3073, 0.8289], ["O", 0.8564, 0.5138, 0.9347], ["B", 0.3675, 0.3265, 0.7], ["O", 0.1099, 0.2843, 0.8161], ["Hf", 0.7257, 0.9661, 0.8866], ["O", 0.5444, 0.492, 0.6304], ["O", 0.3058, 0.6781, 0.9593], ["O", 0.0514, 0.5316, 0.7655], ["B", 0.6092, 0.4317, 0.6428], ["O", 0.0139, 0.4908, 0.9618], ["B", 0.8912, 0.4198, 0.9455], ["B", 0.951, 0.7656, 0.8008], ["B", 0.292, 0.2485, 0.6463], ["O", 0.3758, 0.9906, 0.6806], ["O", 0.5772, 0.9005, 0.856], ["B", 0.9564, 0.4994, 0.7062], ["O", 0.8136, 0.6661, 0.9629], ["O", 0.6863, 0.0889, 0.9089], ["Hf", 0.2107, 0.6676, 0.7338], ["O", 0.0553, 0.7376, 0.8073], ["B", 0.9736, 0.8261, 0.8922], ["O", 0.8359, 0.7623, 0.8973], ["B", 0.9488, 0.4446, 0.8842], ["B", 0.0642, 0.8552, 0.7399], ["B", 0.5775, 0.1397, 0.721], ["B", 0.4005, 0.9221, 0.7019], ["Hf", 0.4611, 0.6867, 0.7776], ["O", 0.0326, 0.924, 0.8708], ["O", 0.0662, 0.8055, 0.9089], ["B", 0.1011, 0.9992, 0.7802], ["O", 0.8233, 0.2789, 0.9415], ["Hf", 0.1235, 0.6749, 0.9316], ["O", 0.153, 0.9655, 0.7574], ["B", 0.7087, 0.2055, 0.7659], ["Hf", 0.9765, 0.6905, 0.6576], ["Hf", 0.4905, 0.3368, 0.9302], ["Hf", 0.9042, 0.2617, 0.8347], ["B", 0.9754, 0.9536, 0.6578], ["O", 0.1618, 0.1366, 0.7888], ["O", 0.2858, 0.5262, 0.8008], ["O", 0.3148, 0.3472, 0.922], ["O", 0.8341, 0.645, 0.6311], ["Hf", 0.4899, 0.1637, 0.6604], ["O", 0.61, 0.7837, 0.9631], ["O", 0.0732, 0.4651, 0.8223], ["O", 0.2269, 0.3092, 0.6349], ["O", 0.5851, 0.6243, 0.793], ["Hf", 0.4713, 0.8317, 0.9386], ["O", 0.6373, 0.3295, 0.6305], ["B", 0.6767, 0.5964, 0.8071], ["O", 0.9061, 0.0509, 0.8624], ["O", 0.8557, 0.9806, 0.9209], ["Hf", 0.2398, 0.9953, 0.9289], ["O", 0.652, 0.5445, 0.928], ["O", 0.0236, 0.9674, 0.6308], ["O", 0.1673, 0.7898, 0.6337], ["O", 0.1164, 0.0985, 0.8382], ["O", 0.6345, 0.4996, 0.8278], ["O", 0.8164, 0.6634, 0.7995], ["O", 0.9395, 0.3213, 0.8744], ["O", 0.9382, 0.8446, 0.7346], ["Hf", 0.6704, 0.3828, 0.854], ["O", 0.3515, 0.7736, 0.8314], ["B", 0.6005, 0.7373, 0.7209], ["O", 0.5282, 0.9929, 0.9622], ["B", 0.7463, 0.5303, 0.948], ["O", 0.5057, 0.181, 0.8563], ["O", 0.4222, 0.4348, 0.9639], ["O", 0.5012, 0.6166, 0.7077], ["O", 0.3522, 0.1208, 0.8982], ["O", 0.1041, 0.7683, 0.7291], ["B", 0.6286, 0.9862, 0.642], ["B", 0.168, 0.4269, 0.8123], ["B", 0.1794, 0.6665, 0.6332], ["O", 0.5315, 0.0288, 0.6333], ["O", 0.0998, 0.0572, 0.9286], ["O", 0.3117, 0.839, 0.9187], ["O", 0.3002, 0.6688, 0.6303], ["O", 0.9122, 0.166, 0.6298], ["O", 0.9155, 0.0271, 0.6684], ["O", 0.4917, 0.0028, 0.7236], ["B", 0.9261, 0.429, 0.7572], ["O", 0.3078, 0.7505, 0.7724], ["O", 0.086, 0.5251, 0.7044], ["Hf", 0.1853, 0.669, 0.8059], ["O", 0.5729, 0.7866, 0.7449], ["B", 0.8553, 0.0884, 0.6535], ["O", 0.8467, 0.4738, 0.8766], ["B", 0.4932, 0.8505, 0.8335], ["B", 0.6747, 0.0149, 0.7993], ["O", 0.2988, 0.3967, 0.7057], ["O", 0.9864, 0.9014, 0.7948], ["O", 0.6117, 0.4199, 0.6715]]}, "structure_after_r2scan": {"lattice_angstrom": [[9.567, 5.524, 0.0], [-9.567, 5.524, 0.0], [0.0, 0.0, 47.256]], "sites_fractional": [["Ga", 0.0044, 0.5032, 0.5937], ["Ga", 0.1677, 0.8337, 0.5927], ["Ga", 0.0008, 0.9997, 0.5939], ["Ga", 0.1778, 0.3321, 0.5978], ["Ga", 0.3355, 0.6674, 0.5922], ["Ga", 0.3342, 0.1681, 0.592], ["Ga", 0.5076, 0.5021, 0.594], ["Ga", 0.6657, 0.8395, 0.593], ["Ga", 0.5037, 0.0008, 0.5926], ["Ga", 0.6675, 0.3357, 0.5938], ["Ga", 0.8354, 0.6695, 0.5913], ["Ga", 0.8454, 0.1703, 0.5944], ["N", 0.1679, 0.6685, 0.5785], ["N", 0.3361, 0.0009, 0.5809], ["N", 0.1673, 0.1663, 0.5802], ["N", 0.3388, 0.5002, 0.5815], ["N", 0.4981, 0.8346, 0.5788], ["N", 0.5019, 0.333, 0.5792], ["N", 0.6689, 0.6735, 0.5801], ["N", 0.8364, 0.0011, 0.5797], ["N", 0.6744, 0.1704, 0.5814], ["N", 0.8352, 0.4981, 0.5801], ["N", 0.0041, 0.8349, 0.5792], ["N", 0.0126, 0.3392, 0.582], ["Ga", 0.1665, 0.6668, 0.5381], ["Ga", 0.3335, 0.9998, 0.5387], ["Ga", 0.1661, 0.1671, 0.539], ["Ga", 0.3335, 0.4991, 0.5396], ["Ga", 0.4996, 0.8332, 0.5381], ["Ga", 0.5006, 0.3337, 0.5384], ["Ga", 0.6665, 0.6678, 0.5388], ["Ga", 0.8339, 0.0, 0.5388], ["Ga", 0.6687, 0.1679, 0.5393], ["Ga", 0.8339, 0.4993, 0.5387], ["Ga", 0.0008, 0.834, 0.5384], ["Ga", 0.0028, 0.3346, 0.5398], ["N", 0.0, 0.5, 0.5252], ["N", 0.1667, 0.8333, 0.5252], ["N", 0.0, 0.0, 0.5252], ["N", 0.1667, 0.3333, 0.5252], ["N", 0.3333, 0.6667, 0.5252], ["N", 0.3333, 0.1667, 0.5252], ["N", 0.5, 0.5, 0.5252], ["N", 0.6667, 0.8333, 0.5252], ["N", 0.5, 0.0, 0.5252], ["N", 0.6667, 0.3333, 0.5252], ["N", 0.8333, 0.6667, 0.5252], ["N", 0.8333, 0.1667, 0.5252], ["Ga", 0.0, 0.5, 0.4838], ["Ga", 0.1667, 0.8333, 0.4838], ["Ga", 0.0, 0.0, 0.4838], ["Ga", 0.1667, 0.3333, 0.4838], ["Ga", 0.3333, 0.6667, 0.4838], ["Ga", 0.3333, 0.1667, 0.4838], ["Ga", 0.5, 0.5, 0.4838], ["Ga", 0.6667, 0.8333, 0.4838], ["Ga", 0.5, 0.0, 0.4838], ["Ga", 0.6667, 0.3333, 0.4838], ["Ga", 0.8333, 0.6667, 0.4838], ["Ga", 0.8333, 0.1667, 0.4838], ["N", 0.1667, 0.6667, 0.4703], ["N", 0.3333, 1.0, 0.4703], ["N", 0.1667, 0.1667, 0.4703], ["N", 0.3333, 0.5, 0.4703], ["N", 0.5, 0.8333, 0.4703], ["N", 0.5, 0.3333, 0.4703], ["N", 0.6667, 0.6667, 0.4703], ["N", 0.8333, 1.0, 0.4703], ["N", 0.6667, 0.1667, 0.4703], ["N", 0.8333, 0.5, 0.4703], ["N", 0.0, 0.8333, 0.4703], ["N", 1.0, 0.3333, 0.4703], ["Ga", 0.1667, 0.6667, 0.4289], ["Ga", 0.3333, 1.0, 0.4289], ["Ga", 0.1667, 0.1667, 0.4289], ["Ga", 0.3333, 0.5, 0.4289], ["Ga", 0.5, 0.8333, 0.4289], ["Ga", 0.5, 0.3333, 0.4289], ["Ga", 0.6667, 0.6667, 0.4289], ["Ga", 0.8333, 1.0, 0.4289], ["Ga", 0.6667, 0.1667, 0.4289], ["Ga", 0.8333, 0.5, 0.4289], ["Ga", 0.0, 0.8333, 0.4289], ["Ga", 1.0, 0.3333, 0.4289], ["N", 0.0, 0.5, 0.4153], ["N", 0.1667, 0.8333, 0.4153], ["N", 0.0, 0.0, 0.4153], ["N", 0.1667, 0.3333, 0.4153], ["N", 0.3333, 0.6667, 0.4153], ["N", 0.3333, 0.1667, 0.4153], ["N", 0.5, 0.5, 0.4153], ["N", 0.6667, 0.8333, 0.4153], ["N", 0.5, 0.0, 0.4153], ["N", 0.6667, 0.3333, 0.4153], ["N", 0.8333, 0.6667, 0.4153], ["N", 0.8333, 0.1667, 0.4153], ["Ga", 0.0, 0.5, 0.3739], ["Ga", 0.1667, 0.8333, 0.3739], ["Ga", 0.0, 0.0, 0.3739], ["Ga", 0.1667, 0.3333, 0.3739], ["Ga", 0.3333, 0.6667, 0.3739], ["Ga", 0.3333, 0.1667, 0.3739], ["Ga", 0.5, 0.5, 0.3739], ["Ga", 0.6667, 0.8333, 0.3739], ["Ga", 0.5, 0.0, 0.3739], ["Ga", 0.6667, 0.3333, 0.3739], ["Ga", 0.8333, 0.6667, 0.3739], ["Ga", 0.8333, 0.1667, 0.3739], ["N", 0.1667, 0.6667, 0.3604], ["N", 0.3333, 1.0, 0.3604], ["N", 0.1667, 0.1667, 0.3604], ["N", 0.3333, 0.5, 0.3604], ["N", 0.5, 0.8333, 0.3604], ["N", 0.5, 0.3333, 0.3604], ["N", 0.6667, 0.6667, 0.3604], ["N", 0.8333, 1.0, 0.3604], ["N", 0.6667, 0.1667, 0.3604], ["N", 0.8333, 0.5, 0.3604], ["N", 0.0, 0.8333, 0.3604], ["N", 1.0, 0.3333, 0.3604], ["H", 0.3333, 1.0, 0.3388], ["H", 0.1667, 0.1667, 0.3388], ["H", 0.3333, 0.5, 0.3388], ["H", 0.5, 0.8333, 0.3388], ["H", 0.6667, 0.6667, 0.3388], ["H", 0.6667, 0.1667, 0.3388], ["H", 0.8333, 0.5, 0.3388], ["H", 0.0, 0.8333, 0.3388], ["H", 1.0, 0.3333, 0.3388], ["Ga", 0.0026, 0.5007, 0.0013], ["Ga", 0.1643, 0.8327, 0.9993], ["Ga", 0.995, 0.9951, 0.9995], ["Ga", 0.1667, 0.3335, 0.9992], ["Ga", 0.3303, 0.667, 0.9977], ["Ga", 0.3346, 0.1641, 0.9973], ["Ga", 0.4902, 0.4917, 0.0001], ["Ga", 0.6579, 0.8269, 0.0007], ["Ga", 0.4971, 0.9991, 0.0007], ["Ga", 0.6632, 0.3421, 0.0007], ["Ga", 0.8314, 0.6668, 0.0017], ["Ga", 0.8289, 0.1669, 0.0044], ["N", 0.1663, 0.6674, 0.0134], ["N", 0.3305, 0.9986, 0.0134], ["N", 0.1645, 0.1628, 0.0117], ["N", 0.3284, 0.5024, 0.0137], ["N", 0.495, 0.831, 0.0142], ["N", 0.4923, 0.3279, 0.0148], ["N", 0.6598, 0.6604, 0.0138], ["N", 0.8275, 0.9982, 0.0132], ["N", 0.6649, 0.1726, 0.0131], ["N", 0.8363, 0.5012, 0.0142], ["N", 0.9985, 0.8329, 0.0141], ["N", 0.9984, 0.3306, 0.0135], ["Ga", 0.168, 0.6678, 0.0545], ["Ga", 0.3325, 0.0003, 0.0544], ["Ga", 0.1674, 0.1662, 0.0537], ["Ga", 0.3331, 0.5014, 0.0545], ["Ga", 0.4984, 0.8321, 0.0548], ["Ga", 0.498, 0.3322, 0.0551], ["Ga", 0.665, 0.665, 0.0548], ["Ga", 0.8327, 0.9987, 0.0551], ["Ga", 0.6652, 0.1676, 0.0551], ["Ga", 0.8339, 0.5003, 0.0551], ["Ga", 0.0006, 0.8334, 0.0549], ["Ga", 0.0013, 0.3339, 0.0553], ["N", 0.0, 0.5, 0.0685], ["N", 0.1667, 0.8333, 0.0685], ["N", 0.0, 0.0, 0.0685], ["N", 0.1667, 0.3333, 0.0685], ["N", 0.3333, 0.6667, 0.0685], ["N", 0.3333, 0.1667, 0.0685], ["N", 0.5, 0.5, 0.0685], ["N", 0.6667, 0.8333, 0.0685], ["N", 0.5, 0.0, 0.0685], ["N", 0.6667, 0.3333, 0.0685], ["N", 0.8333, 0.6667, 0.0685], ["N", 0.8333, 0.1667, 0.0685], ["Ga", 0.0, 0.5, 0.1099], ["Ga", 0.1667, 0.8333, 0.1099], ["Ga", 0.0, 0.0, 0.1099], ["Ga", 0.1667, 0.3333, 0.1099], ["Ga", 0.3333, 0.6667, 0.1099], ["Ga", 0.3333, 0.1667, 0.1099], ["Ga", 0.5, 0.5, 0.1099], ["Ga", 0.6667, 0.8333, 0.1099], ["Ga", 0.5, 0.0, 0.1099], ["Ga", 0.6667, 0.3333, 0.1099], ["Ga", 0.8333, 0.6667, 0.1099], ["Ga", 0.8333, 0.1667, 0.1099], ["N", 0.1667, 0.6667, 0.1235], ["N", 0.3333, 1.0, 0.1235], ["N", 0.1667, 0.1667, 0.1235], ["N", 0.3333, 0.5, 0.1235], ["N", 0.5, 0.8333, 0.1235], ["N", 0.5, 0.3333, 0.1235], ["N", 0.6667, 0.6667, 0.1235], ["N", 0.8333, 1.0, 0.1235], ["N", 0.6667, 0.1667, 0.1235], ["N", 0.8333, 0.5, 0.1235], ["N", 0.0, 0.8333, 0.1235], ["N", 1.0, 0.3333, 0.1235], ["Ga", 0.1667, 0.6667, 0.1649], ["Ga", 0.3333, 1.0, 0.1649], ["Ga", 0.1667, 0.1667, 0.1649], ["Ga", 0.3333, 0.5, 0.1649], ["Ga", 0.5, 0.8333, 0.1649], ["Ga", 0.5, 0.3333, 0.1649], ["Ga", 0.6667, 0.6667, 0.1649], ["Ga", 0.8333, 1.0, 0.1649], ["Ga", 0.6667, 0.1667, 0.1649], ["Ga", 0.8333, 0.5, 0.1649], ["Ga", 0.0, 0.8333, 0.1649], ["Ga", 1.0, 0.3333, 0.1649], ["N", 0.0, 0.5, 0.1784], ["N", 0.1667, 0.8333, 0.1784], ["N", 0.0, 0.0, 0.1784], ["N", 0.1667, 0.3333, 0.1784], ["N", 0.3333, 0.6667, 0.1784], ["N", 0.3333, 0.1667, 0.1784], ["N", 0.5, 0.5, 0.1784], ["N", 0.6667, 0.8333, 0.1784], ["N", 0.5, 0.0, 0.1784], ["N", 0.6667, 0.3333, 0.1784], ["N", 0.8333, 0.6667, 0.1784], ["N", 0.8333, 0.1667, 0.1784], ["Ga", 0.0, 0.5, 0.2198], ["Ga", 0.1667, 0.8333, 0.2198], ["Ga", 0.0, 0.0, 0.2198], ["Ga", 0.1667, 0.3333, 0.2198], ["Ga", 0.3333, 0.6667, 0.2198], ["Ga", 0.3333, 0.1667, 0.2198], ["Ga", 0.5, 0.5, 0.2198], ["Ga", 0.6667, 0.8333, 0.2198], ["Ga", 0.5, 0.0, 0.2198], ["Ga", 0.6667, 0.3333, 0.2198], ["Ga", 0.8333, 0.6667, 0.2198], ["Ga", 0.8333, 0.1667, 0.2198], ["N", 0.1667, 0.6667, 0.2334], ["N", 0.3333, 1.0, 0.2334], ["N", 0.1667, 0.1667, 0.2334], ["N", 0.3333, 0.5, 0.2334], ["N", 0.5, 0.8333, 0.2334], ["N", 0.5, 0.3333, 0.2334], ["N", 0.6667, 0.6667, 0.2334], ["N", 0.8333, 1.0, 0.2334], ["N", 0.6667, 0.1667, 0.2334], ["N", 0.8333, 0.5, 0.2334], ["N", 0.0, 0.8333, 0.2334], ["N", 1.0, 0.3333, 0.2334], ["H", 0.3333, 1.0, 0.255], ["H", 0.1667, 0.1667, 0.255], ["H", 0.3333, 0.5, 0.255], ["H", 0.5, 0.8333, 0.255], ["H", 0.6667, 0.6667, 0.255], ["H", 0.6667, 0.1667, 0.255], ["H", 0.8333, 0.5, 0.255], ["H", 0.0, 0.8333, 0.255], ["H", 1.0, 0.3333, 0.255], ["O", 0.3614, 0.1539, 0.9586], ["O", 0.9844, 0.8623, 0.6743], ["O", 0.1678, 0.3347, 0.9609], ["O", 0.3796, 0.2866, 0.6733], ["O", 0.586, 0.9134, 0.8066], ["O", 0.6432, 0.8862, 0.6292], ["B", 0.8626, 0.796, 0.7263], ["O", 0.8035, 0.6527, 0.7273], ["O", 0.9098, 0.4639, 0.7302], ["O", 0.5256, 0.3605, 0.8868], ["B", 0.6962, 0.1966, 0.9293], ["O", 0.6163, 0.8044, 0.908], ["O", 0.9208, 0.5479, 0.6863], ["O", 0.6281, 0.2444, 0.6941], ["O", 0.6099, 0.2429, 0.9244], ["O", 0.1635, 0.8313, 0.9606], ["O", 0.0461, 0.5534, 0.6327], ["Hf", 0.7532, 0.7677, 0.9334], ["O", 0.6506, 0.4154, 0.9665], ["B", 0.4253, 0.5718, 0.7189], ["O", 0.0599, 0.5238, 0.9028], ["O", 0.9376, 0.9483, 0.9626], ["O", 0.7157, 0.0648, 0.6632], ["O", 0.6666, 0.1114, 0.7771], ["B", 0.292, 0.3739, 0.9482], ["O", 0.8699, 0.3402, 0.7731], ["O", 0.6728, 0.2685, 0.7424], ["B", 0.0198, 0.0122, 0.8588], ["O", 0.3874, 0.8131, 0.706], ["B", 0.9859, 0.0121, 0.9363], ["O", 0.3475, 0.1752, 0.632], ["B", 0.1472, 0.1913, 0.819], ["O", 0.5104, 0.3824, 0.716], ["O", 0.8126, 0.1163, 0.815], ["B", 0.467, 0.2178, 0.8794], ["Hf", 0.7171, 0.4678, 0.7104], ["O", 0.7848, 0.8545, 0.7183], ["O", 0.368, 0.5903, 0.7431], ["O", 0.7734, 0.354, 0.8254], ["O", 0.8486, 0.5043, 0.9351], ["B", 0.4147, 0.3776, 0.6976], ["O", 0.1387, 0.3137, 0.8201], ["Hf", 0.742, 0.9839, 0.8879], ["O", 0.5489, 0.5006, 0.6312], ["O", 0.3241, 0.6863, 0.9582], ["O", 0.0845, 0.5582, 0.7662], ["B", 0.6334, 0.464, 0.6446], ["O", 0.0184, 0.4974, 0.9619], ["B", 0.8918, 0.4209, 0.9469], ["B", 0.9706, 0.7867, 0.8053], ["B", 0.3149, 0.27, 0.646], ["O", 0.3878, 0.005, 0.6826], ["O", 0.5971, 0.9386, 0.8573], ["B", 0.9961, 0.524, 0.7065], ["O", 0.8213, 0.6683, 0.9631], ["O", 0.6763, 0.0731, 0.9169], ["Hf", 0.2486, 0.6954, 0.7351], ["O", 0.0793, 0.7616, 0.8083], ["B", 0.0005, 0.8262, 0.8923], ["O", 0.868, 0.768, 0.9011], ["B", 0.9496, 0.4488, 0.885], ["B", 0.1128, 0.8907, 0.7438], ["B", 0.6016, 0.1773, 0.7201], ["B", 0.4286, 0.9481, 0.7039], ["Hf", 0.4912, 0.7185, 0.78], ["O", 0.0524, 0.9159, 0.8693], ["O", 0.0966, 0.8056, 0.9074], ["B", 0.1223, 0.0186, 0.7853], ["O", 0.8209, 0.2765, 0.9464], ["Hf", 0.1489, 0.6775, 0.9317], ["O", 0.1882, 0.9864, 0.7647], ["B", 0.7361, 0.2385, 0.7652], ["Hf", 0.9776, 0.6994, 0.6565], ["Hf", 0.4941, 0.3416, 0.9311], ["Hf", 0.9134, 0.3082, 0.8316], ["B", 0.973, 0.9591, 0.6578], ["O", 0.1766, 0.1551, 0.7934], ["O", 0.3129, 0.5532, 0.8027], ["O", 0.3162, 0.3478, 0.9217], ["O", 0.8386, 0.6528, 0.6292], ["Hf", 0.4965, 0.166, 0.6596], ["O", 0.6275, 0.7995, 0.9625], ["O", 0.101, 0.4969, 0.8239], ["O", 0.2418, 0.3223, 0.6346], ["O", 0.6237, 0.6674, 0.7953], ["Hf", 0.4989, 0.8533, 0.9378], ["O", 0.6457, 0.3456, 0.6338], ["B", 0.6961, 0.6273, 0.8126], ["O", 0.8986, 0.0117, 0.8628], ["O", 0.8743, 0.9951, 0.9206], ["Hf", 0.2596, 0.9959, 0.9283], ["O", 0.6552, 0.5509, 0.9285], ["O", 0.0211, 0.9724, 0.6308], ["O", 0.1676, 0.7943, 0.6334], ["O", 0.1247, 0.1164, 0.8425], ["O", 0.6306, 0.5271, 0.8324], ["O", 0.8394, 0.6815, 0.8101], ["O", 0.9264, 0.3202, 0.8729], ["O", 0.9925, 0.8865, 0.7359], ["Hf", 0.6797, 0.4087, 0.8553], ["O", 0.3757, 0.803, 0.8325], ["B", 0.6471, 0.7864, 0.7255], ["O", 0.5231, 0.9995, 0.9633], ["B", 0.7478, 0.5325, 0.9484], ["O", 0.5286, 0.1998, 0.8564], ["O", 0.4211, 0.4355, 0.9639], ["O", 0.5566, 0.6681, 0.7103], ["O", 0.3679, 0.1253, 0.8977], ["O", 0.1582, 0.8105, 0.7316], ["B", 0.6256, 0.9841, 0.6422], ["B", 0.1962, 0.454, 0.8149], ["B", 0.1801, 0.6701, 0.6329], ["O", 0.5298, 0.0278, 0.6328], ["O", 0.1132, 0.049, 0.9269], ["O", 0.3337, 0.8446, 0.9179], ["O", 0.3016, 0.6744, 0.6301], ["O", 0.9046, 0.1732, 0.6308], ["O", 0.9132, 0.0326, 0.6685], ["O", 0.5196, 0.0406, 0.7242], ["B", 0.9596, 0.4579, 0.7575], ["O", 0.3374, 0.777, 0.7738], ["O", 0.1265, 0.5533, 0.7053], ["Hf", 0.2122, 0.6979, 0.8071], ["O", 0.6068, 0.8293, 0.7485], ["B", 0.8501, 0.0923, 0.6541], ["O", 0.8588, 0.4921, 0.8768], ["B", 0.5167, 0.8863, 0.8346], ["B", 0.6957, 0.0506, 0.7999], ["O", 0.352, 0.4545, 0.7018], ["O", 0.9999, 0.9184, 0.7976], ["O", 0.6778, 0.5022, 0.6715]]}, "definitions": "The barrier for holes is the channel's valence edge less the insulator's, and that for electrons is the insulator's conduction edge less the channel's. By our own rule, the glass's valence edge passes over one filled level for every 20 anions, which in oxides usually puts it 0.2 to 0.7 eV under the highest, and with nitrogen can put it further. Its conduction edge passes over up to as many empty levels that are spread over fewer than ten atoms.", "notes_on_the_results": {"known_limit": "Against 12 measured cases on GaN and SiC, ten of this method's conduction edges were within about 0.8 eV, as often high as low. MgO's was about 3 eV too low, and that of an oxide of Al and Ti 1.5 eV too high. So a change in the barrier for electrons between insulators was no better than predicting none. "}, "run_times": ["r²SCAN and HSE06 on the channel's crystal (4 atoms): 11 s on 16 vCPUs (Intel Xeon).", "melt, quench and vibrations of the glass with PET-MAD, 6 runs (114 atoms): 2,106 to 2,471 s each on 4 vCPUs (AMD EPYC).", "r²SCAN relaxation of the glass in the DFT code, 6 runs (114 atoms): 298 to 547 s each on 16 vCPUs (AMD EPYC).", "levels of the glass in the DFT code, once with HSE06 and twice with dielectric-dependent PBE0, 6 runs (114 atoms): 301 to 802 s each on 16 vCPUs (AMD EPYC, Intel Xeon).", "melt and quench of the insulator on the channel with PET-MAD, 10 runs (299 atoms): 786 to 2,031 s each on 16 vCPUs (AMD EPYC, Intel Xeon).", "r²SCAN relaxation of the stack in the DFT code, 10 runs (389 atoms): 421 to 1,405 s each on 16 vCPUs (AMD EPYC, Intel Xeon)."]}